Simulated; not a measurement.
{"formula": "BaS2O7", "space_group": "P-1", "property": "electric field gradients and quadrupole couplings", "method": {"name": "r²SCAN", "program": "dft", "known_error": "In our tests on 74 crystals, 83 quadrupole couplings of various elements lay typically 10% from the measured ones, and within 25% four times in five, though small ones can be far off."}, "notes": ["The gradients are for atoms at rest. Vzz is the tensor's principal value of largest size. A coupling is the size of eQVzz/h, for the isotope's tabulated quadrupole moment Q (Stone, IAEA, INDC(NDS)-0833, 2021). A site's number counts its element's sites in the structure's order.", "The remaining notes are on the crystal's structure and ground state.", "The gap in r²SCAN is typically 20 to 30% too narrow, by our tests."], "caution": "Some of these results are doubtful; see the notes after them.", "structure": {"cell": {"a": 5.202, "b": 8.038, "c": 10.257, "alpha": 99.65, "beta": 103.44, "gamma": 108.95}, "sites": [["Ba", "1a", 0, 0, 0], ["Ba", "1h", 0.5, 0.5, 0.5], ["S", "2i", -0.007, 0.6942, 0.2783], ["S", "2i", 0.1703, 0.6917, 0.7803], ["O", "2i", 0.0018, 0.8039, 0.18], ["O", "2i", 0.195, 0.2939, 0.6408], ["O", "2i", -0.1075, 0.7036, 0.7744], ["O", "2i", 0.1736, 0.5161, 0.8345], ["O", "2i", 0.2658, 0.6976, 0.3536], ["O", "2i", 0.2116, 0.6646, 0.6448], ["O", "2i", 0.3993, 0.8399, 0.8903]], "relaxed_in": "r²SCAN", "starting_structure": "a guess, made by putting other elements into another crystal's structure, and relaxing or resizing it with learned potentials"}, "values": {"sites": {"Ba1": {"Vzz_1e21_V_per_m2": -6.81, "asymmetry": 0.68, "isotope": "137Ba", "quadrupole_coupling_size_MHz": 38.9, "highest_NQR_line_MHz": 20.9}, "Ba2": {"Vzz_1e21_V_per_m2": 12.7, "asymmetry": 0.72, "isotope": "137Ba", "quadrupole_coupling_size_MHz": 72.2, "highest_NQR_line_MHz": 39.1}, "S1": {"Vzz_1e21_V_per_m2": 8.93, "asymmetry": 0.07, "isotope": "33S", "quadrupole_coupling_size_MHz": 15.0, "highest_NQR_line_MHz": 7.5}, "S2": {"Vzz_1e21_V_per_m2": 6.15, "asymmetry": 0.21, "isotope": "33S", "quadrupole_coupling_size_MHz": 10.3, "highest_NQR_line_MHz": 5.2}, "O1": {"Vzz_1e21_V_per_m2": 13.2, "asymmetry": 0.27, "Vzz_axis": "towards a neighbouring S", "isotope": "17O", "quadrupole_coupling_size_MHz": 8.16, "highest_NQR_line_MHz": 2.41}, "O2": {"Vzz_1e21_V_per_m2": 12.7, "asymmetry": 0.32, "Vzz_axis": "towards a neighbouring S", "isotope": "17O", "quadrupole_coupling_size_MHz": 7.86, "highest_NQR_line_MHz": 2.31}, "O3": {"Vzz_1e21_V_per_m2": 13.0, "asymmetry": 0.06, "Vzz_axis": "towards a neighbouring S", "isotope": "17O", "quadrupole_coupling_size_MHz": 8.05, "highest_NQR_line_MHz": 2.41}, "O4": {"Vzz_1e21_V_per_m2": 16.5, "asymmetry": 0.84, "Vzz_axis": "at 27° to its shortest bond (to S)", "isotope": "17O", "quadrupole_coupling_size_MHz": 10.2, "highest_NQR_line_MHz": 2.77}, "O5": {"Vzz_1e21_V_per_m2": 12.6, "asymmetry": 0.32, "Vzz_axis": "towards a neighbouring S", "isotope": "17O", "quadrupole_coupling_size_MHz": 7.82, "highest_NQR_line_MHz": 2.3}, "O6": {"Vzz_1e21_V_per_m2": 12.6, "asymmetry": 0.07, "Vzz_axis": "towards a neighbouring S", "isotope": "17O", "quadrupole_coupling_size_MHz": 7.78, "highest_NQR_line_MHz": 2.33}, "O7": {"Vzz_1e21_V_per_m2": 12.7, "asymmetry": 0.06, "Vzz_axis": "towards a neighbouring S", "isotope": "17O", "quadrupole_coupling_size_MHz": 7.86, "highest_NQR_line_MHz": 2.36}}}, "ground_state": {"method": "r²SCAN", "program": "dft", "energy_above_hull_meV_per_atom": 14, "magnetic_order": "none"}, "notes_on_the_results": {"notes": ["By Löwdin's projections, O1's p orbital along the axis of Vzz holds 1.45 electrons, and the two across it 1.77 each on average; O3's p orbital along the axis of Vzz holds 1.44 electrons, and the two across it 1.76 each on average; O4's p orbital along the axis of Vzz holds 1.36 electrons, and the two across it 1.77 each on average. These counts move charge from anions to cations, so they compare only between sites with like neighbours, and to about 0.03 electron. In our tests such counts followed large changes of a gradient, but not always those of about 10%.", "Where the asymmetry is near 1, Vzz's sign and axis say little.", "The remaining notes are on the crystal's structure and ground state.", "The crystal's relaxation moved far from the starting structure."]}, "run_times": {"this_property": ["r²SCAN single point with electric field gradients (20 atoms, 120 k-points): 10 s on 16 vCPUs (AMD EPYC).", "r²SCAN single point (20 atoms, 120 k-points): 37 s on 16 vCPUs (Intel Xeon).", "Together these used 13 vCPU-minutes."]}}